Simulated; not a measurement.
{"formula": "Ca2PdCu2", "space_group": "Immm", "property": "electric field gradients and quadrupole couplings", "method": {"name": "r²SCAN", "program": "our DFT code", "known_error": "In our tests on 74 crystals, 83 quadrupole couplings of various elements lay typically 10% from the measured ones, and within 25% four times in five, though small ones can be far off."}, "notes": ["The gradients are for atoms at rest. Vzz is the tensor's principal value of largest size. A coupling is the size of eQVzz/h, for the isotope's tabulated quadrupole moment Q (Stone, IAEA, INDC(NDS)-0833, 2021).", "The gradient at Pd is what is left of large parts that cancel. In our repeats of gradients over 0.3 × 10²¹ V/m² that passed our other checks, our DFT code's and VASP's sizes differed by over a quarter at 3 of 36 sites of Pd and 12 of 55 of Pt."], "caution": "Some of these results are doubtful; see the notes after them.", "values": {"sites": {"Ca": {"Vzz_1e21_V_per_m2": -1.63, "asymmetry": 0.21, "isotope": "43Ca", "quadrupole_coupling_size_MHz": 1.6, "highest_NQR_line_MHz": 0.342}, "Pd": {"Vzz_1e21_V_per_m2": -10.1, "asymmetry": 0.06, "isotope": "105Pd", "quadrupole_coupling_size_MHz": 162, "highest_NQR_line_MHz": 48.4}, "Cu": {"Vzz_1e21_V_per_m2": 6.61, "asymmetry": 0.12, "Vzz_axis": "along c", "isotope": "63Cu", "quadrupole_coupling_size_MHz": 35.2, "highest_NQR_line_MHz": 17.6}}}, "structure": {"cell": {"a": 4.531, "b": 5.016, "c": 8.817}, "sites": [["Ca", "4i", 0, 0, 0.3076], ["Pd", "2b", 0, 0.5, 0.5], ["Cu", "4g", 0, 0.2536, 0]], "relaxed_in": "r²SCAN", "starting_structure": "a calculated one from the Alexandria database"}, "ground_state": {"method": "r²SCAN", "program": "our DFT code", "energy_above_hull_meV_per_atom": 34, "magnetic_order": "none"}, "notes_on_the_results": {"notes": ["By Löwdin's projections, Cu's d orbitals hold 9.77 electrons, and dxy + dx²−y² − (dxz + dyz)/2 − dz² is −0.01, with z along the axis of Vzz. These counts move charge from anions to cations, so they compare only between sites with like neighbours, and to about 0.03 electron. A positive imbalance makes Vzz more positive, but uneven p orbitals, which aren't counted, often outweigh it.", "At Ca and Pd, a coarser mesh of k-points may change the gradient by up to a quarter, or by 0.04 × 10²¹ V/m² where it is small."]}, "run_times": {"this_property": ["Our DFT code, r²SCAN single point with electric field gradients (5 atoms, 3,888 k-points): 15 s on 16 vCPUs (AMD EPYC).", "Our DFT code, r²SCAN single point with electric field gradients (5 atoms, 2,000 k-points): 26 s on 4 vCPUs (AMD EPYC).", "Our DFT code, r²SCAN single point (5 atoms, 864 k-points): 19 s on 4 vCPUs (AMD EPYC).", "Together these used 7.0 vCPU-minutes."]}}